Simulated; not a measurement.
{"formula": "BaIn2Sb2", "space_group": "R-3m", "property": "optical response and colour of a metal", "method": {"name": "r²SCAN+rVV10", "program": "dft", "known_error": "In our tests on 21 metals, its reflectance near 633 nm missed the measured one by 4 percentage points in the median, but by 19 to 28 in copper, TiN and AuAl₂, and in an earlier test by 38 in VN."}, "notes": ["The spectrum is that of independent particles, without local fields or spin–orbit coupling. The free electrons' damping isn't calculated, but taken as 0.1 eV. The transitions between bands are smeared by 0.1 eV, and their lifetimes, which would smooth peaks and dips, are left out.", "A reflectance is a flat surface's at normal incidence, and the colour is that of its mirror reflection in daylight. They and ε are means over polarisations. The film is free-standing and has that mean ε, and the sunlight is AM1.5G. The sphere is far smaller than the wavelength, and a value for a range is a mean over photon energy.", "The remaining notes are on the crystal's structure and ground state.", "The ground state's two gaps alone don't show whether spin–orbit coupling has inverted the bands."], "caution": "Some of these results are doubtful; see the notes after them.", "structure": {"cell": {"a": 4.621, "c": 28.648}, "sites": [["Ba", "3a", 0, 0, 0], ["In", "6c", 0, 0, 0.4515], ["Sb", "6c", 0, 0, 0.255]], "relaxed_in": "r²SCAN+rVV10", "starting_structure": "a calculated one from the Open Quantum Materials Database"}, "values": {"unscreened_plasma_energy_of_free_electrons_eV": null, "polarisation_of_plasmon_and_onset": "none, as they are those of the mean ε", "lowest_plasmon_eV": null, "interband_onset_eV": null, "reflectance_percent": {"450 nm": 49, "550 nm": 45, "633 nm": 44, "650 nm": 44}, "permittivity_at_633_nm": {"ε1": 16, "ε2": 12}, "interband_ε2": {"0.5 eV": 2.6, "0.75 eV": 2.4, "1 eV": 2.6, "1.25 eV": 3.2, "1.5 eV": 5.6, "2 eV": 12, "3 eV": 19, "5 eV": 7.2}, "colour_CIELAB": {"L*": 73, "a*": 0, "b*": -3, "C*": 3}, "sunlight_absorbed_by_an_opaque_piece_percent": 58, "daylight_through_a_10_nm_film_percent": 27, "width_of_hyperbolic_range_eV": 0.0, "absorption_of_a_small_sphere_in_water_um2_per_um3": {"400 to 700 nm": 8.9, "700 to 1350 nm": 1.4}, "mean_interband_ε2_from_800_to_2500_nm": 3.1}, "ground_state": {"method": "r²SCAN+rVV10", "program": "dft", "energy_above_hull_meV_per_atom": 0, "magnetic_order": "none"}, "notes_on_the_results": {"notes": ["In this method it is a semimetal, whose few free carriers depend on how the Fermi level is smeared. Their plasma energy comes out about 0.2 eV (0.2 across c and 0.3 along c), which is too rough to count as a value, and the plasmon gets none either.", "Up to 8 eV, the mean ε₂ of the transitions between bands has local peaks of 21 at 2.8 eV and 16 at 4.1 eV. It is already over 1 at 0.3 eV, the lowest energy that is looked at, so no onset is given.", "At 633 nm, depending on the polarisation, it reflects 42% across c and 48% along c, a contrast of 6 points.", "Between 0.5 and 5 eV, a small sphere of it in water absorbs with its most prominent peak at 3.84 eV, where its cross-section for each volume is 31 μm² per μm³ and ε is −1.9 + 12i for the polarisation that absorbs most. By 5 eV that cross-section has risen further, to 65. The sphere's plasmon needs ε₁ near −3.5 and a small ε₂.", "From 3.28 eV to 3.92 eV, ε₁ is negative for one polarisation and positive for another, and that is the widest of several such stretches. But to count as hyperbolic it has to be larger in size than ε₂ in both, and no such range is 0.05 eV wide. Within that stretch it comes nearest at 3.66 eV, where ε is −4.1 + 15i across c and 3.5 + 13i along c.", "The remaining notes are on the crystal's structure and ground state.", "The ground state's bands, in r²SCAN+rVV10, touch or overlap only slightly, and that functional can close a real gap."]}, "run_times": {"this_property": ["r²SCAN+rVV10 single point with independent-particle optics (5 atoms, 242 k-points, 121-point k-mesh for the optics, 86 bands, k·p interpolation between the k-points): 37 s on 4 vCPUs (AMD EPYC)."]}}